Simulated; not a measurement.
{"formula": "Ca2Si5N8", "space_group": "P2_1", "property": "orbital make-up of the electronic states", "method": {"name": "r²SCAN, with Löwdin's projections of the states", "program": "our DFT code", "known_error": "In our tests on 61 crystals, our DFT code and VASP agreed within 0.05 eV on a centre and 1 point on a share nine times in ten, but another choice of orbitals often changes a share by 10 to 60% of itself, and typically moves a centre by 0.1 eV, or by 0.3 for an early metal's d and 0.7 for a metal's p."}, "notes": ["Our DFT code projects the states on free atoms' orbitals, made orthogonal by Löwdin's method, and our own script averages over energy, so counts and shares are approximate.", "A shell's centre is the mean energy of the middle 80% of its filled states, over all its element's atoms, and its marks are the means around their 10% and 90% points. Its count includes its share of the bonds, so a formally empty shell has one too.", "What a shell has below the lowest energy that is counted, as in the 2s bands of N, O and F, is left out, so its count can be short.", "Energies are from the valence-band top, and states are counted down to −12 eV. A shell may have gaps between its marks, so its centre is a mean and needn't be a level. Weight in a distant band can pull a mark far out, and the centre too.", "The shares of the highest filled and the lowest empty state are means over any states that are degenerate with them. Those within 0.3 eV can differ, since a flatter band nearby can outweigh that state.", "The rest of the states lies in shells that aren't named, such as most elements' outer s, or in no orbital, as between the atoms. At the lowest empty state it is so large that the named shells are a poor description. Most metals' empty p shells aren't projected on, so their neighbours' counts and shares take in part of that weight.", "The empty d shell of Ca is projected on for the shares, and not for the counts.", "The d shell of Ca is wide enough to take in part of the neighbours' states, so its weight in the filled states can be too high.", "The remaining notes are on the crystal's structure and ground state.", "The gap in r²SCAN is typically 20 to 30% too narrow, by our tests."], "values": {"filled_shells": {"Si 3p": {"electrons_per_atom": 1.1, "centre_eV": -5.02, "lower_mark_eV": -7.7, "upper_mark_eV": -2.5}, "N 2p": {"electrons_per_atom": 4.6, "centre_eV": -3.32, "lower_mark_eV": -7.3, "upper_mark_eV": -0.7}}, "shares_within_0.3_eV_of_the_valence_band_top_percent": {"N 2p": 89, "Ca 3d": 5, "Si 3p": 2, "the rest": 4}, "shares_within_0.3_eV_of_the_conduction_band_bottom_percent": {"Ca 3d": 53, "Si 3p": 12, "N 2p": 5, "the rest": 30}, "shares_of_the_highest_filled_state_percent": {"N 2p": 91, "Ca 3d": 4, "Si 3p": 2, "the rest": 3}, "shares_of_the_lowest_empty_state_percent": {"Ca 3d": 32, "Si 3p": 10, "N 2p": 4, "the rest": 54}}, "structure": {"cell": {"a": 5.67, "b": 9.284, "c": 6.689, "beta": 91.19}, "sites": [["Ca", "2a", 0.2203, 0, 0.3962], ["Ca", "2a", 0.266, 0.3691, 0.3975], ["Si", "2a", 0.0039, 0.6923, 0.1588], ["Si", "2a", 0.2436, 0.4684, 0.9031], ["Si", "2a", 0.2565, 0.6955, 0.5604], ["Si", "2a", 0.2582, 0.9122, 0.9228], ["Si", "2a", 0.4923, 0.1848, 0.8165], ["N", "2a", 0.0075, 0.3562, 0.9729], ["N", "2a", 0.0198, 0.7314, 0.4042], ["N", "2a", 0.1915, 0.5365, 0.6752], ["N", "2a", 0.2491, 0.101, 0.9238], ["N", "2a", 0.2559, 0.5955, 0.0935], ["N", "2a", 0.3013, 0.8524, 0.6915], ["N", "2a", 0.4831, 0.1739, 0.5644], ["N", "2a", 0.4921, 0.8655, 0.0926]], "relaxed_in": "r²SCAN", "starting_structure": "a calculated one from the Open Quantum Materials Database"}, "ground_state": {"method": "r²SCAN", "program": "our DFT code", "energy_above_hull_meV_per_atom": 25, "magnetic_order": "none"}, "notes_on_the_results": {"notes": ["The remaining notes are on the crystal's structure and ground state.", "The crystal lies 25 meV per atom above another structure of this formula, one from the Materials Project in space group Cc."]}, "run_times": {"this_property": ["Our DFT code, r²SCAN single point with density of states, 2 runs (30 atoms, 60 k-points, 540-point k-mesh for the density of states): 95 s to 1.8 min each on 16 vCPUs (AMD EPYC).", "Of these, the runs added for the analysis of the shells (methods run: r²SCAN) used 25 vCPU-minutes.", "Of these, the runs added for the analysis of the band edges (methods run: r²SCAN) used 29 vCPU-minutes.", "A calculation may also rest on runs that weren't added for it."]}}